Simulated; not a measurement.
{"formula": "Ba2PdPt3Bi4", "space_group": "P-4m2", "property": "Bader charges", "method": {"name": "r²SCAN+rVV10, with Bader's analysis of the density", "program": "our DFT code", "known_error": "In our tests on over 100 crystals, our DFT code's and VASP's mean charges of an element differed by 0.01 e in the median, and by about 0.3 e at most, in perchlorates, where our DFT code's match a calculation with all the electrons."}, "notes": ["Sites are numbered by element in the order of the structure's list, and are given only where an element's atoms differ by 0.05 e or more.", "A Bader charge is not an oxidation state: in a salt it's usually smaller, and in an alloy it also counts how the atoms share the space.", "Our own script averages the atoms' charges, and gives any maximum of the density on a bond between two like atoms of a non-metal or metalloid to those atoms.", "Electrons between the atoms, as in an electride, count as an atom's unless the density has a maximum there.", "The values leave out spin–orbit coupling."], "values": {"mean_charges_e": {"Ba": 1.31, "Pd": -0.52, "Pt": -1.02, "Bi": 0.24}, "charges_of_unlike_sites_e": {"Pt1": -0.93, "Pt2": -1.07, "Bi1": 0.31, "Bi2": 0.32, "Bi3": 0.18}, "mean_basin_volumes_Å3": {"Ba": 26.6, "Pd": 22.6, "Pt": 26.9, "Bi": 25.9}}, "structure": {"cell": {"a": 4.911, "c": 10.79}, "sites": [["Ba", "2g", 0, 0.5, 0.2406], ["Pd", "1a", 0, 0, 0], ["Pt", "1b", 0.5, 0.5, 0], ["Pt", "2g", 0, 0.5, 0.6234], ["Bi", "1c", 0.5, 0.5, 0.5], ["Bi", "1d", 0, 0, 0.5], ["Bi", "2g", 0, 0.5, 0.878]], "relaxed_in": "r²SCAN+rVV10", "starting_structure": "a calculated one from the Alexandria database"}, "ground_state": {"method": "r²SCAN+rVV10", "program": "our DFT code", "energy_above_hull_meV_per_atom": 9, "magnetic_order": "none"}, "run_times": {"this_property": ["Our DFT code, r²SCAN+rVV10 single point with Bader charges (10 atoms, 384 k-points): 63 s on 4 vCPUs (AMD EPYC)."]}}